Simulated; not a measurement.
{"formula": "KNaSmTaO5", "space_group": "P4/nmm", "property": "point defect", "of": {"defect": "Ba on K's site"}, "method": {"name": "HSE06 supercell at one k-point, with the atoms held where r²SCAN left them after a search in PBEsol, and corrected for its size", "program": "VASP 6.6.1, with our DFT code for the band gap and the permittivities, and pydefect 0.10.1 for the correction"}, "notes": ["Charges from +1 to −1 were calculated, in a supercell of 72 atoms whose images lie 11.4 Å apart. There, at one mean-value k-point, away from Γ, VASP relaxed eleven defect structures with PBEsol, and then, with r²SCAN, the best at each charge that the defect held. A relaxation stops, often at its first step in the second functional, once it is predicted to gain under 4 meV more in the first or 8 meV in the second, and that gain is counted. One that runs out of steps may have up to 50 meV left. The size correction (after Kumagai and Oba) uses a static permittivity of 12.2 to 12.8 by axis.", "Only the nearest neighbours are listed, so longer bonds may be left out.", "In such a compound of Ta, HSE06's gap may be too wide as well as too narrow, and the levels' depths err with it.", "The remaining notes are on the crystal's structure and ground state.", "Sm is calculated as trivalent, with its 4f electrons held in the core, so their moment and levels are left out. Its PAW file is pslibrary's, regenerated with an added f projector that was set by agreement with VASP.", "Sm's empty 4f level may really lie below the conduction band, and narrow the gap.", "The gap in r²SCAN is usually too narrow, unless a real 4f level lies inside it.", "The ground state's values with spin–orbit coupling are our DFT code's without it, plus the changes that VASP finds in r²SCAN, since our DFT code can't add it with our PAW files that hold 4f electrons in the core."], "caution": "Some of these results are doubtful; see the notes after them.", "values": {"host_band_gap_eV": 5.08, "stable_charges": [1, 0], "further_charges_may_be_stable": true, "transition_levels": [{"charges": "+1/0", "above_valence_band_eV": null, "below_conduction_band_eV": null}]}, "structure": {"origin_choice": 2, "cell": {"a": 5.691, "c": 8.226}, "sites": [["K", "2a", 0.75, 0.25, 0], ["Na", "2c", 0.25, 0.25, 0.2411], ["Sm", "2b", 0.75, 0.25, 0.5], ["Ta", "2c", 0.25, 0.25, 0.7407], ["O", "2c", 0.25, 0.25, 0.9649], ["O", "8j", 0.0187, 0.0187, 0.6693]], "relaxed_in": "r²SCAN", "starting_structure": "a calculated one from the Materials Project"}, "ground_state": {"method": "r²SCAN", "program": "our DFT code", "energy_above_hull_meV_per_atom": 0, "magnetic_order_without_4f_moments": "none"}, "notes_on_the_results": {"notes": ["VASP then ran HSE06 on two of the defect's structures and on the perfect cell, with the atoms held. Those are the states that were stable in r²SCAN or might become so, and the hybrid hasn't tested any other charge. The valence-band top is the perfect cell's highest level, moved by r²SCAN's step from its k-point to the true top, and the gap of 5.1 eV is HSE06's by our DFT code. These values leave out spin–orbit coupling, which hardly changes the ground state's gap. The 4f electrons of Sm are held in the core, so any band edge, level or trapping that they would bring is left out.", "As the Fermi level rises through the gap, the defect's charge goes from +1 to 0. (+1/0) isn't settled: at a charge of 0, the study in r²SCAN, with self-interaction taken out, traps its electron, and the hybrid binds it less than that study does, and by under 0.6 eV if at all, on a structure from that study. It isn't known whether the defect can turn negative.", "Counting from the valence-band top, the study from r²SCAN's energies, in the same gap, has (+1/0) at 4.32 eV. That study's energy at a charge of 0 isn't plain r²SCAN's, whose self-interaction tends to spread a carrier. The trapped electron's energy is taken from its orbital, as calculated in the same structure without that carrier. Not all of that study's levels are settled.", "At a charge of +1, it has 12 O at 2.74 to 3.59 Å and 4 Na at 3.41 to 3.64 Å, where K had 12 O at 2.86 to 3.39 Å and 4 Na at 3.47 Å.", "With self-interaction taken out, the study in r²SCAN traps an electron 0.76 eV from the conduction-band bottom, at a charge of 0. Methods can differ by half an eV or more on such a carrier, even on one structure.", "At a charge of −1 the extra electrons spread widely from each of the search's usual starting structures that settled in PBEsol, whose conduction band lies too low. So four distorted starting structures were relaxed again at a k-point where that band lies 0.47 eV higher. None gave a settled structure with those electrons localised in the gap. A DX centre isn't ruled out.", "These further numbers aren't settled. A state at a charge of 0 isn't counted, since a carrier is bound less than in r²SCAN with its self-interaction taken out. If it is counted, then by HSE06's own states, at +1 and 0, (+1/0) lies 0.30 eV below the conduction-band bottom.", "No starting structure put a second electron into the first one's distortion, so a state with two may lie lower than any here, which would deepen its level or add one."], "on_the_method": {"known_error": "Twenty donors' levels were 0.13 eV from measured ones on average, but the eight deeper than 0.1 eV were 0.3 off and the worst 1.2."}}, "run_times": {"this_property": ["Our DFT code, r²SCAN single point (18 atoms, 36 k-points): 11 s on 4 vCPUs (Intel Xeon).", "Our DFT code, HSE06 single point (18 atoms, 32 k-points): 41 s on 16 vCPUs (Intel Xeon).", "Our DFT code, r²SCAN single point with band energies (18 atoms, 64 k-points, bands at 4 k-points): 17 s on 4 vCPUs (Intel Xeon).", "Our DFT code, r²SCAN DFPT Γ-point phonons, permittivity and Born charges with their ground state (18 atoms, 36 k-points): 3.5 min on 16 vCPUs (AMD EPYC).", "pydefect, finite-size charge corrections, 19 runs: 2 to 4 s each on 4 vCPUs, summing to 46 s.", "Its runs, timed or not, include those on the perfect crystal, and the semilocal search for the defect's structures."]}}